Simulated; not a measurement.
{"fragment": "CCCC", "formula": "C4", "face": "PtSi(011)", "about": "Part of a survey of atoms and small clusters of C, B, Si and P, some with N or O, which a precursor or co-reactant might leave in the thermal atomic layer deposition of PtSi on itself. The slab was cut from the crystal at rev-vdW-DF2's lattice (a = 5.657, b = 3.626, c = 5.967 Å), and is 8.2 Å thick, with its lowest 50% of atoms held and Si outermost. In rev-vdW-DF2 it had the lowest surface energy of 37 endings of 9 low-index faces that aren't polar, each in its smallest cell, at chemical potentials midway between those of the film's equilibria with its two neighbouring solids. In rev-vdW-DF2's tests of this slab with Cl, CO and an adatom, a finer k-mesh than the energies' moved an energy of adsorption by up to 0.02 eV (1.4%), and more held layers by 0.11 eV (9.7%), where the percentages are of those energies' mean size.", "method": "Plane-wave PAW DFT. rev-vdW-DF2 made the structures and vibrations, from starts that learned potentials proposed, and r²SCAN+rVV10, optB88-vdW and RPBE are single points on those structures. optB88-vdW is close kin to rev-vdW-DF2, so their agreement shows little, and RPBE has no dispersion, so it binds large fragments too weakly. A star marks what is adsorbed. Each fragment is alone in its cell on a clean face, where a film that grows is crowded and rough. Energies are electronic, with no zero-point energy unless they say so. The slab is Pt48Si48, with its lowest 48 atoms held, in a cell of 1.58 nm² by 22.5 Å, with a dipole correction. Its k-mesh is 2×2 shifted for structures and 2×2 shifted for energies, which are extrapolated from a Gaussian smearing of 0.2 eV. Each energy had a search for lower electronic states. rev-vdW-DF2's also tested for a magnet, and the other methods have spin only where it found one. Free molecules and solids were relaxed in rev-vdW-DF2 too, in cells and meshes of their own, and each method has one cutoff for them and the slab. Atoms count as bonded within 1.22 times the sum of their covalent radii plus 0.1 Å, and hollows of different stacking aren't told apart. Wavenumbers are with the slab held still, so by the reduced mass the stretch of a bond to one of its atoms is too low, by up to about half where that atom is much the lighter.", "search": "The learned potential PET-MAD relaxed 112 starts, which were made by docking it at random sites. It then tried 64 changes to the lowest. Another learned potential relaxed 144 more starts. DFT relaxed 2 of the proposed structures.", "known_errors": ["Against 9 binding energies of H, O and small molecules on Ru, Rh and Ir, derived from measurements, the mean absolute error was 0.33 eV (29% of the mean size) in rev-vdW-DF2, 0.49 (43%) in r²SCAN+rVV10, 0.33 (29%) in optB88-vdW and 0.29 (25%) in RPBE. In rev-vdW-DF2, all of them were too strong. RPBE's error is mostly that of NH₃ and two alkanes, which it binds too weakly or not at all. In rev-vdW-DF2, 7 differences between them of over 0.2 eV (0.61 on average) were 25% off, and 100% had the right sign. So rev-vdW-DF2 missed our pass mark (0.2 eV and 25%, with differences under 50% off and 85% right in sign). Trends between faces are barely tested. No measured case had a halogen, a precursor or a large ligand, or was on Mo or a compound.", "No measured case had B, Si, P, a bare cluster or a C–C scission, and the error in an energy of formation grows with each atom.", "A random 75 early fragments were searched again, about three times as hard and from another seed. In rev-vdW-DF2 that found a state over 0.1 eV lower (3% of a mean formation energy) in 6 of them, by at most 0.8 eV. The larger ones among them had had about 50 to 65 starts on PET-MAD, where later ones have 112."], "first_starts_that_became_something_else_on_PET-MAD": {"[C]12[C]3[C]1[C]23*": 1}, "formation_energy_eV": {"reaction": "4 CH4(g) → CCCC* + 8 H2(g)", "rev-vdW-DF2": 7.85, "r²SCAN+rVV10": 8.45, "optB88-vdW": 7.66, "RPBE": 8.71, "range": "1.05 eV, 13% of their mean size (0.79 eV without RPBE)", "signs": "agree"}, "formation_energy_per_atom_eV": {"rev-vdW-DF2": 1.96, "r²SCAN+rVV10": 2.11, "optB88-vdW": 1.91, "RPBE": 2.18}, "in_rev-vdW-DF2": {"bonded": "C to 1 Si (×2)", "bonds_to_the_slab_Å": {"C1–Si(s)": [1.83], "C4–Si(s)": [1.83]}, "own_bonds_Å": {"C1–C2": 1.25, "C2–C3": 1.34, "C3–C4": 1.25}, "bader_charge_e": -1.58, "bader_charges_e": {"C1": -0.62, "C2": -0.15, "C3": -0.16, "C4": -0.64}, "work_function_eV": {"clean": 5.07, "with_it": 5.12}, "largest_move_of_a_slab_atom_Å": 0.14, "poses_and_their_eV_above_it_on_the_structures_mesh": [["C to 1 Si (×2)", 0.0], ["C to 1 Si (×2)", 0.29]], "structure_Å": "C1 0.00 0.00 1.46; C2 1.18 0.07 1.87; C3 2.51 0.21 1.82; C4 3.67 0.33 1.37; Si(s) -1.07 0.03 -0.02; Si(s) 4.86 0.39 -0.03"}, "run_times": ["a search for a fragment's poses with the learned potential PET-MAD (100 atoms): 426 s on 16 vCPUs (Intel Xeon).", "relaxations with a learned potential, and not DFT (100 atoms): 7 s on one shared H100.", "rev-vdW-DF2 relaxation of a slab, 3 runs (96 to 100 atoms): 43 to 223 s each on 16 vCPUs (AMD EPYC, Intel Xeon).", "rev-vdW-DF2 single point on a slab, with a search for lower electronic states, 3 runs (96 to 100 atoms): 43 to 395 s each on 16 vCPUs (AMD EPYC).", "r²SCAN+rVV10 single point on a slab, with a search for lower electronic states, 2 runs (96 to 100 atoms): 147 to 204 s each on 16 vCPUs (AMD EPYC).", "optB88-vdW single point on a slab, with a search for lower electronic states, 2 runs (96 to 100 atoms): 54 to 143 s each on 16 vCPUs (AMD EPYC, Intel Xeon).", "RPBE single point on a slab, with a search for lower electronic states, 2 runs (96 to 100 atoms): 36 to 49 s each on 16 vCPUs (AMD EPYC, Intel Xeon).", "rev-vdW-DF2 force constants of an adsorbate by finite differences in the DFT code (100 atoms): 951 s on 16 vCPUs (Intel Xeon)."]}